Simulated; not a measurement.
{"formula": "ThPt2B2C", "space_group": "I4/mmm", "property": "orbital make-up of the electronic states", "method": {"name": "r²SCAN, with Löwdin's projections of the states", "program": "our DFT code", "known_error": "In our tests on 61 crystals, our DFT code and VASP agreed within 0.05 eV on a centre and 1 point on a share nine times in ten, but another choice of orbitals often changes a share by 10 to 60% of itself, and typically moves a centre by 0.1 eV, or by 0.3 for an early metal's d and 0.7 for a metal's p."}, "notes": ["Our DFT code projects the states on free atoms' orbitals, made orthogonal by Löwdin's method, and our own script averages over energy, so counts and shares are approximate.", "A shell's centre is the mean energy of the middle 80% of its filled states, over all its element's atoms, and its marks are the means around their 10% and 90% points. Its count includes its share of the bonds, so a formally empty shell has one too.", "Energies are from the Fermi level, and states are counted down to −12 eV, or −17 for Th 6d, B 2p and C 2p. A shell may have gaps between its marks, so its centre is a mean and needn't be a level. Weight in a distant band can pull a mark far out, and the centre too.", "Densities of states are of both spins, and are converged to about 5%, except beside narrow peaks and in dips. Those at the Fermi level are averaged over about 0.1 eV, so beside a steep edge they take in its tail.", "The rest of the states lies in shells that aren't named, such as most elements' outer s, or in no orbital, as between the atoms. Most metals' empty p shells aren't projected on, so their neighbours' counts and shares take in part of that weight.", "The d shell of Th is wide enough to take in part of the neighbours' states, so its weight in the filled states and at the Fermi level can be too high.", "The f shell of Th is empty in the free atom, so its count is mixed in from other states, and its weight in the filled states and at the Fermi level depends much on the projection.", "These states are calculated without spin–orbit coupling, which would split Pt 5d, Th 5f and Th 6d."], "structure": {"cell": {"a": 3.826, "c": 10.919}, "sites": [["Th", "2a", 0, 0, 0], ["Pt", "4d", 0, 0.5, 0.25], ["B", "4e", 0, 0, 0.3635], ["C", "2b", 0, 0, 0.5]], "relaxed_in": "r²SCAN", "starting_structure": "a calculated one from the Materials Project"}, "values": {"filled_shells": {"Th 6d": {"electrons_per_atom": 2.4, "centre_eV": -3.76, "lower_mark_eV": -10.4, "upper_mark_eV": -0.4}, "Th 5f": {"electrons_per_atom": 0.6, "centre_eV": -2.36, "lower_mark_eV": -6.4, "upper_mark_eV": -0.2}, "Pt 5d": {"electrons_per_atom": 8.7, "centre_eV": -4.61, "lower_mark_eV": -7.3, "upper_mark_eV": -2.3}, "B 2p": {"electrons_per_atom": 2.4, "centre_eV": -5.57, "lower_mark_eV": -9.4, "upper_mark_eV": -1.5}, "C 2p": {"electrons_per_atom": 3.3, "centre_eV": -4.87, "lower_mark_eV": -10.0, "upper_mark_eV": -1.9}}, "states_at_the_fermi_level_per_eV_per_atom": 0.43, "mean_states_per_eV_per_atom_in_ranges_from_the_fermi_level": {"−1.5 to 0 eV": 0.28, "−0.3 to 0 eV": 0.39, "0 to 0.3 eV": 0.48, "0 to 1.5 eV": 0.41}, "shares_at_the_fermi_level_percent": {"Th 6d": 27, "Pt 5d": 23, "B 2p": 18, "Th 5f": 14, "C 2p": 5, "the rest": 14}, "states_at_the_fermi_level_per_eV_per_atom_of_its_element": {"Th 6d": 0.68, "Th 5f": 0.37, "Pt 5d": 0.3, "B 2p": 0.23, "C 2p": 0.12}}, "ground_state": {"method": "r²SCAN", "program": "our DFT code", "energy_above_hull_meV_per_atom": 33, "magnetic_order": "none"}, "notes_on_the_results": {"notes": ["Within 1.5 eV of the Fermi level the density of states, per eV and atom and averaged over about 0.1 eV, is highest (0.67) at the upper end of that range. Within 1.5 eV of the Fermi level it is lowest (0.18) at −0.90 eV."]}, "run_times": {"this_property": ["Our DFT code, r²SCAN single point with density of states (6 atoms, 10×10×10 k-mesh, 18×18×18 k-mesh for the density of states): 12 s on 16 vCPUs (AMD EPYC)."]}}